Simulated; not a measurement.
{"formula": "Ni6ZnAl5", "space_group": "Cmmm", "property": "orbital make-up of the electronic states", "method": {"name": "r²SCAN, with Löwdin's projections of the states", "program": "our DFT code", "known_error": "In our tests on 61 crystals, our DFT code and VASP agreed within 0.05 eV on a centre and 1 point on a share nine times in ten, but another choice of orbitals often changes a share by 10 to 60% of itself, and typically moves a centre by 0.1 eV, or by 0.3 for an early metal's d and 0.7 for a metal's p."}, "notes": ["Our DFT code projects the states on free atoms' orbitals, made orthogonal by Löwdin's method, and our own script averages over energy, so counts and shares are approximate.", "A shell's centre is the mean energy of the middle 80% of its filled states, over all its element's atoms, and its marks are the means around their 10% and 90% points. Its count includes its share of the bonds, so a formally empty shell has one too.", "In our tests against measurement (in arXiv:1505.05245 and arXiv:2007.11150), r²SCAN put the d states of Zn and Cd 1.6 to 3.2 eV too high.", "Energies are from the Fermi level, and states are counted down to −12 eV, or −17 for Zn 3d and Al 3p. A shell may have gaps between its marks, so its centre is a mean and needn't be a level. Weight in a distant band can pull a mark far out, and the centre too.", "Densities of states are of both spins, and are converged to about 5%, except beside narrow peaks and in dips. Those at the Fermi level are averaged over about 0.1 eV, so beside a steep edge they take in its tail.", "The rest of the states lies in shells that aren't named, such as most elements' outer s, or in no orbital, as between the atoms. Most metals' empty p shells aren't projected on, so their neighbours' counts and shares take in part of that weight."], "structure": {"cell": {"a": 4.045, "b": 12.14, "c": 5.723}, "sites": [["Ni", "4k", 0, 0, 0.255], ["Ni", "8n", 0, 0.3317, 0.2509], ["Zn", "2b", 0.5, 0, 0], ["Al", "2c", 0.5, 0, 0.5], ["Al", "4i", 0, 0.1652, 0], ["Al", "4j", 0, 0.1669, 0.5]], "relaxed_in": "r²SCAN", "starting_structure": "a calculated one from the Alexandria database"}, "values": {"filled_shells": {"Ni 3d": {"electrons_per_atom": 9.0, "centre_eV": -2.3, "lower_mark_eV": -4.0, "upper_mark_eV": -1.1}, "Zn 3d": {"electrons_per_atom": 9.9, "centre_eV": -7.62, "lower_mark_eV": -7.9, "upper_mark_eV": -6.8}, "Al 3p": {"electrons_per_atom": 2.5, "centre_eV": -4.51, "lower_mark_eV": -8.4, "upper_mark_eV": -1.3}}, "states_at_the_fermi_level_per_eV_per_atom": 0.43, "mean_states_per_eV_per_atom_in_ranges_from_the_fermi_level": {"−1.5 to 0 eV": 0.53, "−0.3 to 0 eV": 0.52, "0 to 0.3 eV": 0.38, "0 to 1.5 eV": 0.27}, "shares_at_the_fermi_level_percent": {"Ni 3d": 59, "Al 3p": 26, "the rest": 15}, "states_at_the_fermi_level_per_eV_per_atom_of_its_element": {"Ni 3d": 0.51, "Zn 3d": 0.012, "Al 3p": 0.27}}, "ground_state": {"method": "r²SCAN", "program": "our DFT code", "energy_above_hull_meV_per_atom": 1, "magnetic_order": "none"}, "notes_on_the_results": {"notes": ["Within 1.5 eV of the Fermi level the density of states, per eV and atom and averaged over about 0.1 eV, is highest (1.49) at the lower end of that range. Within 1.5 eV of the Fermi level it is lowest (0.17) at the upper end of that range."]}, "run_times": {"this_property": ["Our DFT code, r²SCAN single point with density of states (12 atoms, 486 k-points, 3,468-point k-mesh for the density of states): 36 s on 16 vCPUs (AMD EPYC)."]}}